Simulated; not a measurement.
{"formula": "CsTlVS3", "space_group": "P-1", "property": "relaxed structure and formation energy", "method": {"name": "r²SCAN+rVV10", "program": "our DFT code"}, "notes": ["A learned potential took the relaxation's first steps, and DFT finished it. No distortion of lower symmetry was looked for, except any that an order of spins or orbitals brings, so the crystal may be unstable against one.", "The values with spin–orbit coupling rest on a further run, with no atom moved. All the others leave it out. In our tests on six compounds, our DFT code and VASP differed by 0.01 eV per atom on average in the coupling's effect on the formation energy.", "The hull is built from a list of measured and predicted phases of these elements, in the same method. Most of those were relaxed by a learned potential and then loosely by DFT, which in a few left the potential's cell as it was.", "In our tests the cohesive energies of 22 transition metals missed by 0.4 eV per atom on average, and a compound carries its elements' errors in proportion.", "Without spin–orbit coupling, which lowers free atoms of Tl, Pb, Bi and Po, the cohesive energy is too high.", "A label such as S1 counts that element's sites, in the structure's order.", "The formation energy is relative to bcc Cs, hcp Tl, bcc V and orthorhombic S₈.", "Our list of phases has no other structure of this formula, so none was compared.", "Without spin–orbit coupling, a narrow gap in r²SCAN+rVV10 of a compound of Sb, Te, Hg or Tl can be too wide as well as too narrow."], "structure": {"cell": {"a": 7.026, "b": 7.851, "c": 8.469, "alpha": 72.87, "beta": 64.9, "gamma": 57.38}, "sites": [["Cs", "2i", 0.1721, 0.4132, 0.1761], ["Tl", "2i", 0.4007, 0.8158, 0.379], ["V", "2i", 0.1086, 0.9518, 0.8292], ["S", "2i", 0.0708, 0.1656, 0.6016], ["S", "2i", 0.244, 0.0184, 0.9858], ["S", "2i", 0.3414, 0.6487, 0.7475]], "relaxed_in": "r²SCAN+rVV10", "before_relaxation": {"source": "a guess, made by putting other elements into another crystal's structure, and relaxing or resizing it with learned potentials", "space_group": "P-1", "cell": {"a": 7.063, "b": 7.691, "c": 8.538, "alpha": 75.16, "beta": 65.82, "gamma": 62.81}, "sites": [["Cs", "2i", 0.2142, 0.4072, 0.1727], ["Tl", "2i", 0.3831, 0.8239, 0.3861], ["V", "2i", 0.1044, 0.9532, 0.8285], ["S", "2i", 0.1038, 0.162, 0.6045], ["S", "2i", 0.249, 0.0029, 0.9948], ["S", "2i", 0.2913, 0.6585, 0.7484]]}}, "values": {"formation_energy_eV_per_atom": -1.114, "energy_above_hull_meV_per_atom": 12, "cohesive_energy_eV_per_atom": 4.0, "band_gap_eV": 0.77, "gap_is_direct": false, "least_direct_gap_eV": 0.92, "density_g_per_cm3": 4.53, "volume_Å3_per_atom": 29.58, "magnetic_order": "none", "list_of_orders": [{"order": "no moments", "energy_meV_per_magnetic_atom": 0}, {"order": "parallel spins (0.9 μB on V)", "energy_meV_per_magnetic_atom": 157}], "formation_energy_with_spin_orbit_eV_per_atom": -1.089, "band_gap_with_spin_orbit_eV": 0.76, "least_direct_gap_with_spin_orbit_eV": 0.91, "dimensions_of_bonding": 3, "is_polar": false, "nearest_neighbours_Å": {"V–S": 2.15, "Tl–S": 2.95, "Cs–S": 3.5}, "neighbours": {"Cs": "8 S at 3.50 to 4.01 Å [1 more S at 4.78 Å]", "Tl": "5 S at 2.95 to 3.47 Å [1 more S at 3.60 Å]", "V": "4 S at 2.15 to 2.23 Å and 1 V at 2.75 Å [VS₄ tetrahedron, angles 104 to 112°]", "S1": "1 V at 2.16 Å, 2 Tl at 2.99 and 3.17 Å and 2 Cs at 3.50 and 3.53 Å", "S2": "2 V at 2.22 and 2.23 Å (76° apart), 2 Tl at 3.47 and 3.60 Å and 3 Cs (1 at 3.61, 1 at 3.63 and 1 at 4.01 Å)", "S3": "1 V at 2.15 Å, 2 Tl at 2.95 and 3.36 Å and 3 Cs (1 at 3.50, 1 at 3.57 and 1 at 3.66 Å)"}, "shortest_distances_of_other_pairs_Å": {"Tl–V": 3.65}, "lowest_mixture_of_other_formulas": [{"formula": "Cs3VS4", "space_group": "Pnma", "share_of_atoms": 0.444, "formation_energy_eV_per_atom": -1.453, "structure_is_from": "the Materials Project"}, {"formula": "Tl3VS4", "space_group": "I-43m", "share_of_atoms": 0.318, "formation_energy_eV_per_atom": -0.722, "structure_is_from": "the Materials Project"}, {"formula": "V3S4", "space_group": "C2/m", "share_of_atoms": 0.167, "formation_energy_eV_per_atom": -1.323, "structure_is_from": "the Materials Project"}, {"formula": "Tl2S", "space_group": "P3", "share_of_atoms": 0.071, "formation_energy_eV_per_atom": -0.418, "structure_is_from": "the Materials Project"}], "energy_above_that_mixture_meV_per_atom": 12}, "notes_on_the_results": {"notes": ["Through its 5 S, Tl shares edges with 2 Tl and 1 V, and corners with 4 V. Through its 4 S, V shares edges with 1 Tl and 1 V, and corners with 4 Tl. That count leaves out Cs.", "This is the lowest state found from three collinear starts. The list's distances and energies, per V, are from rougher runs with fewer k-points, on the structure relaxed from parallel spins. In the list, the state at +157 is a metal.", "The band gap is indirect, from the zone-boundary point k = (0.5, 0, 0) to Γ. The least direct gap lies at the zone-boundary point k = (0.5, 0.5, 0). Here k is in the reciprocal axes of the conventional cell."], "on_the_method": {"known_error": "On compounds with a large volume per atom in our tests, it missed measured formation enthalpies by 0.06 eV per atom and volumes by 1.7% on average. Its competing phases and elements may have used any of our builds. Put on one zero, their energies agreed within 0.13 meV per atom in nine of ten, but about one magnetic run in fifty ended in another state."}}, "run_times": {"relaxation_and_ground_state": ["The learned potential PET-OMat, first guess at the structure, which DFT may not use (12 atoms): 7 s on 4 vCPUs (AMD EPYC).", "Our DFT code, r²SCAN+rVV10 single point, 7 runs (12 atoms): from 5 s (48 k-points) to 20 s (60 k-points, spin-polarised, light settings) on 16 vCPUs, summing to 79 s.", "Our DFT code, r²SCAN+rVV10 relaxation, 3 runs (12 atoms): from 7 s (60 k-points, 2 steps) to 35 s (48 k-points, spin-polarised, 7 steps) on 16 vCPUs (Intel Xeon), summing to 76 s.", "Our DFT code, r²SCAN+rVV10 single point with band energies, 2 runs (12 atoms, 80 k-points): 15 s (bands at 203 k-points) and 15 s (bands at 44 k-points) on 16 vCPUs (Intel Xeon).", "Our DFT code, r²SCAN+rVV10+SOC single point with band energies (12 atoms, 48 k-points, bands at 15 k-points): 10 s on 16 vCPUs (AMD EPYC).", "Together these used 52 vCPU-minutes."]}}